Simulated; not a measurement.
{"material": "Au(001) on SiC(110) (zinc blende structure)", "family": "metal films on covalent crystals", "design": {"metal": "Au(001)", "substrate": "SiC(110)"}, "interface": "Au(001) on SiC(110) (zinc blende structure)", "metal_structure": "fcc", "model": "A clean film on a clean face, at 0 K. It is strained to a common cell with at least six of its atoms to a layer, and never to a smaller one or a multiple of that, even where the two lattices match, so it usually meets the face at many different sites. The work of adhesion is the work to part them, or twice the metal's surface energy if that is less. The contact angle follows from it by the Young–Dupré equation.", "method": "r²SCAN+rVV10 with PAW at 450 eV, in the DFT code. The learned potential PET-MAD searched for the face's reconstruction and the film's placing, and DFT relaxed the lowest that it found, with the ceramic's lower half held and the film's outer layers rigid. There is no dipole correction. Each material's crystal and surface energy, and an insulator's band edges, were calculated once beforehand, and aren't among this design's timed runs.", "check_against_measurements": {"summary": "This method failed its check. The work of adhesion was compared with published wetting, mostly read at second hand. Nearly all is of liquid drops, whose works were divided by 0.78, the median ratio of the liquids' measured tensions to the calculated surface energies. On 27 pairs, changes were 0.65 J/m² off, where 0.45 was allowed and predicting none gives 0.61, and the values were 0.7 J/m² too high on average, perhaps because the measured faces were oxidised. Changes of metal on one crystal were 0.44 off, against 0.70, and changes of crystal 0.92, against 0.36. The angle was not scored, and the height and the barrier are unchecked. Only six of the listed crystals were compared, and no film of Sb, Bi or a compound.", "properties": {}}, "warnings": ["A barrier below about 1 eV may be no barrier at all, since r²SCAN's Fermi level stops near its own conduction edge, which lies up to 0.8 eV below HSE06's."], "caution": "Some of these results are doubtful; see the notes after them.", "work_of_adhesion_J_per_m2": 2.27, "work_to_part_J_per_m2": 2.27, "work_to_part_before_sides_relax_J_per_m2": 3.41, "work_to_part_by_PET_MAD_J_per_m2": 1.75, "given_back_as_sides_relax_J_per_m2": {"film": 0.5, "ceramic": 0.64}, "contact_angle_degrees": 51, "metal_surface_energy_J_per_m2": 1.39, "ceramic_surface_energy_mean_of_both_faces_J_per_m2": 3.4, "first_layer_above_highest_ceramic_atom_angstrom": 1.97, "first_layer_to_nearest_ceramic_atom": {"Au–C": {"least_angstrom": 2.16, "mean_angstrom": 2.58, "film_atoms": 10, "film_atoms_near_the_least": 6, "near_means_within_angstrom": 0.35}, "Au–Si": {"least_angstrom": 2.38, "mean_angstrom": 2.65, "film_atoms": 10, "film_atoms_near_the_least": 7, "near_means_within_angstrom": 0.35}}, "in_the_top_angstrom_of_a_cell_of_the_bare_face": "1 C and 1 Si", "area_angstrom2": 80.3, "film_principal_strains": [0.0068, -0.0507], "angle_as_laid_between_film_shortest_in_plane_bond_and_face_shortest_repeat_degrees": 27.9, "k_mesh": [4, 2, 1], "electron_barrier_with_HSE06_edges_eV": 0.68, "ceramic_HSE06_gap_on_its_mesh_eV": 2.22, "barrier_range_over_the_middle_atoms_eV": 0.22, "barrier_definition": "The bulk's HSE06 conduction edge, lined up on the electrostatic potential at the slab's middle atoms, less the slab's r²SCAN+rVV10 Fermi level. The range is the span of those atoms' line-ups. That span is between single sites of a thin, relaxed slab, and isn't the mean's error. In 173 test designs the innermost atoms alone moved the mean by at most about 0.25 eV.", "bulk_HSE06_and_r2SCAN_edges_seconds_on_16_CPUs": 9, "structure_relaxed_by_PET_MAD": {"cell_angstrom": [[6.154, 0.0, 0.0], [0.0, 13.055, 0.0], [0.0, 0.0, 27.455]], "elements": ["C", "C", "C", "C", "C", "C", "Si", "Si", "Si", "Si", "Si", "Si", "C", "C", "C", "C", "C", "C", "Si", "Si", "Si", "Si", "Si", "Si", "C", "C", "C", "C", "C", "C", "Si", "Si", "Si", "Si", "Si", "Si", "C", "C", "C", "C", "C", "C", "Si", "Si", "Si", "Si", "Si", "Si", "C", "C", "C", "C", "C", "C", "Si", "Si", "Si", "Si", "Si", "Si", "C", "C", "C", "C", "C", "C", "Si", "Si", "Si", "Si", "Si", "Si", "Au", "Au", "Au", "Au", "Au", "Au", "Au", "Au", "Au", "Au", "Au", "Au", "Au", "Au", "Au", "Au", "Au", "Au", "Au", "Au", "Au", "Au", "Au", "Au", "Au", "Au", "Au", "Au", "Au", "Au", "Au", "Au", "Au", "Au", "Au", "Au", "Au", "Au", "Au", "Au"], "positions_angstrom": [[1.545, 3.303, 5.5], [1.545, 7.654, 5.5], [1.545, 12.006, 5.5], [4.622, 3.303, 5.5], [4.622, 7.654, 5.5], [4.622, 12.006, 5.5], [0.007, 12.856, 5.724], [0.007, 4.153, 5.724], [0.007, 8.504, 5.724], [3.084, 12.856, 5.724], [3.084, 4.153, 5.724], [3.084, 8.504, 5.724], [0.004, 1.123, 7.006], [0.004, 5.474, 7.006], [0.004, 9.826, 7.006], [3.081, 1.123, 7.006], [3.081, 5.474, 7.006], [3.081, 9.826, 7.006], [1.542, 2.186, 6.974], [1.542, 6.537, 6.974], [1.542, 10.889, 6.974], [4.62, 2.186, 6.974], [4.62, 6.537, 6.974], [4.62, 10.889, 6.974], [1.538, 3.264, 8.569], [1.538, 7.615, 8.569], [1.538, 11.967, 8.569], [4.616, 3.264, 8.569], [4.616, 7.615, 8.569], [4.616, 11.967, 8.569], [0.0, 0.0, 8.569], [0.0, 4.352, 8.569], [0.0, 8.703, 8.569], [3.077, 0.0, 8.569], [3.077, 4.352, 8.569], [3.077, 8.703, 8.569], [0.0, 1.077, 10.132], [0.004, 5.426, 10.11], [-0.002, 9.814, 10.071], [3.078, 1.078, 10.111], [3.076, 5.436, 10.107], [3.075, 9.812, 10.076], [1.544, 2.177, 10.131], [1.536, 6.517, 10.086], [1.534, 10.886, 10.107], [4.618, 2.177, 10.121], [4.618, 6.512, 10.084], [4.615, 10.883, 10.104], [1.572, 3.278, 11.705], [1.523, 7.661, 11.568], [1.524, 11.93, 11.694], [4.626, 3.298, 11.675], [4.613, 7.658, 11.569], [4.605, 11.929, 11.684], [-0.008, -0.039, 11.704], [0.03, 4.35, 11.698], [-0.016, 8.72, 11.586], [3.071, -0.039, 11.659], [3.095, 4.375, 11.698], [3.063, 8.703, 11.587], [0.011, 1.133, 13.149], [0.056, 5.552, 13.127], [-0.08, 9.741, 13.149], [3.106, 1.058, 13.149], [3.124, 5.605, 13.122], [3.008, 9.699, 13.144], [1.578, 2.089, 13.196], [1.576, 6.604, 13.091], [1.488, 10.748, 13.2], [4.616, 2.115, 13.131], [4.682, 6.568, 13.063], [4.52, 10.758, 13.201], [7.882, 15.956, 15.486], [6.047, 13.712, 15.293], [9.642, 12.642, 14.718], [6.161, 18.378, 15.314], [10.738, 16.098, 15.365], [9.001, 21.304, 14.778], [6.055, 21.21, 14.691], [9.24, 18.435, 15.284], [7.322, 24.404, 15.543], [10.722, 23.474, 15.828], [10.01, 14.979, 17.763], [7.574, 13.768, 17.661], [5.154, 12.458, 17.674], [8.807, 17.649, 17.809], [6.275, 16.439, 17.73], [9.975, 21.49, 17.667], [7.616, 20.187, 17.025], [5.115, 19.04, 17.728], [8.833, 24.183, 17.817], [6.445, 22.652, 17.722], [8.21, 15.728, 19.904], [5.748, 14.422, 19.904], [9.441, 13.117, 19.904], [6.979, 18.339, 19.904], [10.672, 17.033, 19.904], [8.21, 22.255, 19.904], [5.748, 20.95, 19.904], [9.441, 19.644, 19.904], [6.979, 24.866, 19.904], [10.672, 23.561, 19.904], [10.056, 15.075, 21.955], [7.595, 13.77, 21.955], [5.133, 12.464, 21.955], [8.826, 17.686, 21.955], [6.364, 16.381, 21.955], [10.056, 21.603, 21.955], [7.595, 20.297, 21.955], [5.133, 18.992, 21.955], [8.826, 24.214, 21.955], [6.364, 22.908, 21.955]]}, "structure_relaxed_by_DFT": {"cell_angstrom": [[6.154, 0.0, 0.0], [0.0, 13.055, 0.0], [0.0, 0.0, 27.455]], "elements": ["C", "C", "C", "C", "C", "C", "Si", "Si", "Si", "Si", "Si", "Si", "C", "C", "C", "C", "C", "C", "Si", "Si", "Si", "Si", "Si", "Si", "C", "C", "C", "C", "C", "C", "Si", "Si", "Si", "Si", "Si", "Si", "C", "C", "C", "C", "C", "C", "Si", "Si", "Si", "Si", "Si", "Si", "C", "C", "C", "C", "C", "C", "Si", "Si", "Si", "Si", "Si", "Si", "C", "C", "C", "C", "C", "C", "Si", "Si", "Si", "Si", "Si", "Si", "Au", "Au", "Au", "Au", "Au", "Au", "Au", "Au", "Au", "Au", "Au", "Au", "Au", "Au", "Au", "Au", "Au", "Au", "Au", "Au", "Au", "Au", "Au", "Au", "Au", "Au", "Au", "Au", "Au", "Au", "Au", "Au", "Au", "Au", "Au", "Au", "Au", "Au", "Au", "Au"], "positions_angstrom": [[1.545, 3.303, 5.5], [1.545, 7.654, 5.5], [1.545, 12.006, 5.5], [4.622, 3.303, 5.5], [4.622, 7.654, 5.5], [4.622, 12.006, 5.5], [0.007, 12.856, 5.724], [0.007, 4.153, 5.724], [0.007, 8.504, 5.724], [3.084, 12.856, 5.724], [3.084, 4.153, 5.724], [3.084, 8.504, 5.724], [0.004, 1.123, 7.006], [0.004, 5.474, 7.006], [0.004, 9.826, 7.006], [3.081, 1.123, 7.006], [3.081, 5.474, 7.006], [3.081, 9.826, 7.006], [1.542, 2.186, 6.974], [1.542, 6.537, 6.974], [1.542, 10.889, 6.974], [4.62, 2.186, 6.974], [4.62, 6.537, 6.974], [4.62, 10.889, 6.974], [1.538, 3.264, 8.569], [1.538, 7.615, 8.569], [1.538, 11.967, 8.569], [4.616, 3.264, 8.569], [4.616, 7.615, 8.569], [4.616, 11.967, 8.569], [0.0, 0.0, 8.569], [0.0, 4.352, 8.569], [0.0, 8.703, 8.569], [3.077, 0.0, 8.569], [3.077, 4.352, 8.569], [3.077, 8.703, 8.569], [0.001, 1.086, 10.131], [0.005, 5.436, 10.109], [0.0, 9.826, 10.064], [3.078, 1.086, 10.107], [3.077, 5.445, 10.108], [3.078, 9.825, 10.067], [1.545, 2.184, 10.131], [1.536, 6.526, 10.083], [1.536, 10.894, 10.101], [4.618, 2.184, 10.118], [4.618, 6.522, 10.084], [4.617, 10.892, 10.098], [1.573, 3.291, 11.705], [1.529, 7.685, 11.552], [1.525, 11.937, 11.686], [4.627, 3.312, 11.668], [4.619, 7.682, 11.562], [4.607, 11.932, 11.677], [-0.008, -0.038, 11.689], [0.029, 4.361, 11.69], [-0.01, 8.736, 11.577], [3.072, -0.036, 11.647], [3.097, 4.385, 11.695], [3.067, 8.721, 11.574], [0.012, 1.158, 13.106], [0.061, 5.594, 13.091], [-0.067, 9.759, 13.13], [3.108, 1.067, 13.115], [3.127, 5.638, 13.088], [3.01, 9.725, 13.12], [1.585, 2.102, 13.189], [1.582, 6.638, 13.07], [1.495, 10.771, 13.194], [4.611, 2.121, 13.11], [4.681, 6.599, 13.052], [4.526, 10.777, 13.208], [7.968, 15.96, 15.444], [6.014, 13.772, 15.211], [9.621, 12.669, 14.701], [6.316, 18.351, 15.225], [10.773, 16.184, 15.268], [9.027, 21.34, 14.756], [6.101, 21.264, 14.712], [9.349, 18.544, 15.246], [7.28, 24.462, 15.48], [10.702, 23.475, 15.741], [10.005, 14.959, 17.593], [7.587, 13.738, 17.52], [5.144, 12.458, 17.549], [8.791, 17.616, 17.685], [6.271, 16.385, 17.601], [9.98, 21.459, 17.539], [7.591, 20.172, 17.036], [5.093, 19.0, 17.573], [8.822, 24.164, 17.686], [6.433, 22.65, 17.577], [8.189, 15.682, 19.698], [5.727, 14.376, 19.698], [9.42, 13.071, 19.698], [6.958, 18.292, 19.698], [10.651, 16.987, 19.698], [8.189, 22.209, 19.698], [5.727, 20.904, 19.698], [9.42, 19.598, 19.698], [6.958, 24.82, 19.698], [10.651, 23.514, 19.698], [10.035, 15.029, 21.748], [7.574, 13.723, 21.748], [5.112, 12.418, 21.748], [8.804, 17.64, 21.748], [6.343, 16.334, 21.748], [10.035, 21.556, 21.748], [7.574, 20.251, 21.748], [5.112, 18.945, 21.748], [8.804, 24.167, 21.748], [6.343, 22.862, 21.748]]}, "notes_on_the_results": {"warnings": ["The first layer's atoms have moved sideways against one another by 0.6 Å in rms, so that layer has turned or rearranged under the rest of the film, and the results are for that structure. In PET-MAD this placing takes 1.75 J/m² to part, against a median of 1.66 for all 16."]}, "run_times": ["search of a film's placings with PET-MAD (112 atoms): 93 s on 16 vCPUs (AMD EPYC).", "r²SCAN+rVV10 relaxation of a slab, 5 runs (40 to 112 atoms): 44 to 928 s each on 16 vCPUs (Intel Xeon).", "r²SCAN+rVV10 levels of a slab (112 atoms): 59 s on 16 vCPUs (Intel Xeon)."]}